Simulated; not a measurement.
{"formula": "CaTi2O4", "space_group": "I4_1/a", "property": "orbital make-up of the electronic states", "method": {"name": "r²SCAN+U (U = 1.4 eV on Ti), with Löwdin's projections of the states", "program": "our DFT code", "known_error": "In our tests on eleven compounds of Cr to Ni, VASP's U, which acts on other orbitals than our DFT code's, gave the d states 1 to 9 points more of the valence edge, in one made the lowest empty state another band's, and moved the d states' centre up by up to 0.4 eV and the anion's p down by up to 0.6 in the five where those were compared, while another choice of orbitals often changes a share by 10 to 60% of itself."}, "notes": ["Our DFT code projects the states on free atoms' orbitals, made orthogonal by Löwdin's method, and our own script averages over energy, so counts and shares are approximate.", "A shell's centre is the mean energy of the middle 80% of its filled states, over all its element's atoms, and its marks are the means around their 10% and 90% points. Its count includes its share of the bonds, so a formally empty shell has one too.", "What a shell has below the lowest energy that is counted, as in the 2s bands of N, O and F, is left out, so its count can be short.", "Energies are from the valence-band top, and states are counted down to −12 eV. A shell may have gaps between its marks, so its centre is a mean and needn't be a level. Weight in a distant band can pull a mark far out, and the centre too.", "The U lowers the filled states of the shell that it acts on and raises the empty ones, so these figures depend on its size.", "The shares of the highest filled and the lowest empty state are means over any states that are degenerate with them. Those within 0.3 eV can differ, since a flatter band nearby can outweigh that state.", "The rest of the states lies in shells that aren't named, such as most elements' outer s, or in no orbital, as between the atoms. Most metals' empty p shells aren't projected on, so their neighbours' counts and shares take in part of that weight.", "The empty d shell of Ca is projected on for the shares, and not for the counts.", "The d shell of Ca is wide enough to take in part of the neighbours' states, so its weight in the filled states can be too high.", "The remaining notes are on the crystal's structure and ground state.", "r²SCAN+U can choose the wrong magnetic order, or give one to a crystal that really has none.", "A U can give moments to a compound with one d electron that really has none, as it does the metal SrVO₃, and VO₂, whose ions really pair.", "With a U, an order of the d orbitals can distort a crystal far more than it really does."], "caution": "The crystal's structure or ground state is in some doubt; see the notes after the results.", "values": {"filled_shells": {"Ti 3d": {"electrons_per_atom": 2.1, "centre_eV": -3.21, "lower_mark_eV": -6.0, "upper_mark_eV": -0.1}, "O 2p": {"electrons_per_atom": 5.1, "centre_eV": -4.69, "lower_mark_eV": -6.0, "upper_mark_eV": -3.4}}, "shares_within_0.3_eV_of_the_valence_band_top_percent": {"Ti 3d": 84, "O 2p": 13, "Ca 3d": 1, "the rest": 2}, "shares_within_0.3_eV_of_the_conduction_band_bottom_percent": {"Ti 3d": 85, "O 2p": 8, "Ca 3d": 3, "the rest": 4}, "shares_of_the_highest_filled_state_percent": {"Ti 3d": 84, "O 2p": 13, "Ca 3d": 1, "the rest": 2}, "shares_of_the_lowest_empty_state_percent": {"Ti 3d": 85, "O 2p": 7, "Ca 3d": 4, "the rest": 4}}, "structure": {"origin_choice": 2, "cell": {"a": 6.241, "c": 9.089}, "sites": [["Ca", "4a", 0, 0.25, 0.125], ["Ti", "8d", 0, 0, 0.5], ["O", "16f", 0.0133, 0.0343, 0.7319]], "relaxed_in": "r²SCAN+U (U = 1.4 eV on Ti)", "starting_structure": "a calculated one from the Open Quantum Materials Database"}, "ground_state": {"method": "r²SCAN+U", "program": "our DFT code", "energy_above_hull_meV_per_atom": 72, "magnetic_order": "antiferromagnetic"}, "notes_on_the_results": {"notes": ["The remaining notes are on the crystal's structure and ground state.", "The crystal's relaxation began in space group Fd-3m with 14 atoms in the primitive cell, and didn't keep that symmetry.", "The crystal lies 72 meV per atom above another structure of this formula, a measured one (COD 1008153) in space group Cmcm.", "The electrons with a U may settle in several states, and this is the lowest that a search found in this cell."]}, "run_times": {"this_property": ["Our DFT code, r²SCAN+U single point with density of states, 2 runs (28 atoms, 48 k-points, 486-point k-mesh for the density of states, spin-polarised): 80 to 82 s each on 16 vCPUs (AMD EPYC).", "Of these, the runs added for the analysis of the shells (methods run: r²SCAN+U) used 21 vCPU-minutes.", "Of these, the runs added for the analysis of the band edges (methods run: r²SCAN+U) used 22 vCPU-minutes.", "A calculation may also rest on runs that weren't added for it."]}}